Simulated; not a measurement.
{"formula": "Pa3Ni4Si4", "space_group": "Immm", "property": "optical response and colour of a metal", "method": {"name": "r²SCAN", "program": "dft", "known_error": "In our tests on 21 metals, its reflectance near 633 nm missed the measured one by 4 percentage points in the median, but by 19 to 28 in copper, TiN and AuAl₂, and in an earlier test by 38 in VN."}, "notes": ["The spectrum is that of independent particles, without local fields or spin–orbit coupling. The free electrons' damping isn't calculated, but taken as 0.1 eV. The transitions between bands are smeared by 0.1 eV, and their lifetimes, which would smooth peaks and dips, are left out.", "A reflectance is a flat surface's at normal incidence, and the colour is that of its mirror reflection in daylight. They and ε are means over polarisations. The film is free-standing and has that mean ε, and the sunlight is AM1.5G. The sphere is far smaller than the wavelength, and a value for a range is a mean over photon energy.", "Correlation, which makes the electrons of a narrow f band heavier, is left out, so the real plasma energies are probably lower. r²SCAN misplaces the f levels of Pa, so the transitions from or to them are unreliable.", "The lowest plasmon is taken as the first energy at which ε₁ rises through zero with an ε₂ under 2, or under 5 if that zero is sharp. The strongest peak of energy loss can lie far higher. Over 8 eV ε₁ often grazes zero, so the plasmon can be many eV wide, and another zero could have counted. Its energy hasn't been tested against measurement.", "The remaining notes are on the crystal's structure and ground state.", "Few compounds of Pa have been made, so a missing competing phase is likelier than usual.", "DFT can miss strong correlation in the 5f bands of protactinium, so the real states at the Fermi level may be quite different."], "structure": {"cell": {"a": 3.957, "b": 3.957, "c": 22.921}, "sites": [["Pa", "2a", 0, 0, 0], ["Pa", "4j", 0.5, 0, 0.3507], ["Ni", "4i", 0, 0, 0.2492], ["Ni", "4j", 0.5, 0, 0.098], ["Si", "4i", 0, 0, 0.4486], ["Si", "4j", 0.5, 0, 0.1974]], "relaxed_in": "r²SCAN", "starting_structure": "a calculated one from the Alexandria database"}, "values": {"unscreened_plasma_energy_of_free_electrons_eV": 2.07, "least_unscreened_plasma_energy_over_polarisations_eV": 1.86, "polarisation_of_plasmon_and_onset": "along b", "lowest_plasmon_eV": 16.85, "interband_onset_eV": null, "reflectance_percent": {"450 nm": 45, "550 nm": 54, "633 nm": 54, "650 nm": 54}, "permittivity_at_633_nm": {"ε1": 2.6, "ε2": 24}, "interband_ε2": {"0.5 eV": 48, "0.75 eV": 37, "1 eV": 33, "1.25 eV": 29, "1.5 eV": 28, "2 eV": 24, "3 eV": 13, "5 eV": 9.1}, "colour_CIELAB": {"L*": 78, "a*": -2, "b*": 7, "C*": 8}, "sunlight_absorbed_by_an_opaque_piece_percent": 46, "daylight_through_a_10_nm_film_percent": 22, "width_of_hyperbolic_range_eV": 0.0, "absorption_of_a_small_sphere_in_water_um2_per_um3": {"400 to 700 nm": 14, "700 to 1350 nm": 4.5}, "mean_interband_ε2_from_800_to_2500_nm": 34}, "ground_state": {"method": "r²SCAN", "program": "dft", "energy_above_hull_meV_per_atom": 0, "magnetic_order": "none"}, "notes_on_the_results": {"notes": ["The free electrons' plasma energy is 2.07 eV (2.1 along a, 2.3 along b and 1.9 along c). The plasmon is given for light polarised along b, where the crystal conducts best. That polarisation's ε₁ first rises through zero at 0.40 eV, but with an ε₂ of 51 that is too damped to count as a plasmon. The lowest zero that is sharp, or has little loss, is the plasmon at 16.85 eV.", "For light polarised along b, the ε₂ of the transitions between bands is already over 1 at 0.3 eV, the lowest energy that is looked at, so no onset is given. A clear window, in which it stays under 1 just above the plasmon, is looked for only where the plasmon lies under 5 eV.", "At 633 nm, by axis, ε is 4.2 + 15i along a, −1.5 + 28i along b and 5.0 + 30i along c. Depending on the polarisation, it reflects 44% along a, 60% along b and 58% along c, a contrast of 15 points by the unrounded values.", "The absorption of a small sphere of it in water has no strong, clear peak between 0.5 and 5 eV, but rises to 44 μm² per μm³ by 5 eV. The sphere's plasmon needs ε₁ near −3.5 and a small ε₂.", "From 1.90 eV to 3.74 eV, ε₁ is negative for one polarisation and positive for another, and that is the widest of several such stretches. But to count as hyperbolic it has to be larger in size than ε₂ in both, and no such range is 0.05 eV wide. Within that stretch it comes nearest at 2.40 eV, where ε is 5.5 + 16i along a, −3.6 + 17i along b and −5.5 + 19i along c."]}, "run_times": {"this_property": ["r²SCAN single point with independent-particle optics (11 atoms, 324 k-points, 162-point k-mesh for the optics, 175 bands, k·p interpolation between the k-points): 3.6 min on 4 vCPUs (Intel Xeon)."]}}